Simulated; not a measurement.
{"series": "the step X–H + H on an anion → bare X + H₂, in a cell of charge +1 (X is the site's own atom), at the dangling bonds in a stack of SiO₂ on relaxed Si₀.₂₅Ge₀.₇₅(001)", "what_changes": "the site", "about": "These values are gathered from the members' own records, and the series may have further members that aren't given here. A pair of members is compared in the methods that have both. The methods disagree on it if two put it in opposite orders, each by more than any stated margin, and it's otherwise too close to tell if one is within that margin. Signs are counted likewise. A percentage is null where the mean size is within the margin. Agreement between methods doesn't show that they're right.", "quantities": [{"quantity": "the barrier from the start, in eV", "methods_and_checks": ["Plane-wave PAW DFT, with waves that fade out about a cutoff of 510 eV and end at 561, the one k-point (¼, ¼, ¼) and 0.01 eV of Gaussian smearing. A learned potential proposed each route, and r²SCAN and HSE06 each relaxed its ends and its elastic band, unless a member's note says otherwise. The other hybrids are single points on HSE06's path, and the other functionals on r²SCAN's. Each member has its own lowest route, so the partner atoms can differ, as well as what the series changes. A route has a start and an end. Each is this route's own local minimum, with the reactants or the products side by side, and their lowest form can lie well under it. A site alone was relaxed once from the clean stack's structure, with no search for lower forms. Against 10 measured activation energies of H₂'s reaction with dangling bonds and of the H's loss, with zero-point terms, HSE06 was 0.35 eV off on average (16% of their size). That missed our marks, but beat predicting no change between like cases. The others' mean misses were: HISS 0.36 eV (17%), r²SCAN 0.39 eV (18%). At the Si and Ge of a channel, its barriers counted from H₂ in the gas were on average 0.33 eV too low (21%), and its energies to free an H atom 0.48 eV too high (18%). Some of the measured barriers count from H₂ dissolved in the oxide, which could move that first error by 0.1 eV (6%) either way. Those are all in Si, SiGe, SiC or SiO₂, and no other material's, passivant's or step's energy was checked. For SiO₂ on relaxed Si₀.₂₅Ge₀.₇₅(001), the HSE06 barrier for electrons from Si₀.₂₅Ge₀.₇₅ into amorphous SiO₂, as a mean over its interfaces, is 0.81 eV (26%) under one laboratory's measurement. On SiO₂ on relaxed Si₀.₂₅Ge₀.₇₅(001): The alloy's order has two planes of pure Ge and two of half Ge in turn, which a trend with depth will follow."], "members": [{"member": "a dangling bond on Ge, backed by two Ge and one Si, at H109, 0.5 Å into the Si₀.₂₅Ge₀.₇₅ from interface 2, relaxed Si₀.₂₅Ge₀.₇₅(001) under SiO₂", "HSE06": 0.65, "HISS": 0.78, "r²SCAN": 0.51}, {"member": "a dangling bond on Ge, backed by two Ge and one Si, at H112, 0.5 Å into the Si₀.₂₅Ge₀.₇₅ from interface 2, relaxed Si₀.₂₅Ge₀.₇₅(001) under SiO₂", "HSE06": 0.44, "HISS": 0.53, "r²SCAN": 0.35}, {"member": "a dangling bond on Ge, backed by two Si and one Ge, at H106, 0.9 Å into the Si₀.₂₅Ge₀.₇₅ from interface 1, relaxed Si₀.₂₅Ge₀.₇₅(001) under SiO₂", "note": "In r²SCAN another route's start, with the reactants placed otherwise, lies 0.48 eV under this one's, so the barrier from there is that much higher.", "HSE06": 0.32, "HISS": 0.41, "r²SCAN": 0.24}, {"member": "a dangling bond on Ge, backed by two Si and one Ge, at H107, 1.4 Å into the Si₀.₂₅Ge₀.₇₅ from interface 1, relaxed Si₀.₂₅Ge₀.₇₅(001) under SiO₂", "note": "In r²SCAN another route's start, with the reactants placed otherwise, lies 0.17 eV under this one's, so the barrier from there is that much higher.", "HSE06": 0.15, "HISS": 0.25, "r²SCAN": 0.07}], "agreement": {"margin": 0.05, "all methods": {"on_each_member's_sign": {"agree": 4, "disagree": 0}, "on_each_pair's_order": {"agree": 6, "disagree": 0}}, "HISS against HSE06": {"on_each_member's_sign": {"agree": 4, "disagree": 0}, "on_each_pair's_order": {"agree": 6, "disagree": 0}, "mean_difference": 0.103, "mean_absolute_difference_as_percent_of_the_mean_size": 26.3, "mean_absolute_difference_in_changes_between_members_as_percent_of_their_mean_size": 8.0}, "r²SCAN against HSE06": {"on_each_member's_sign": {"agree": 4, "disagree": 0}, "on_each_pair's_order": {"agree": 6, "disagree": 0}, "mean_difference": -0.0975, "mean_absolute_difference_as_percent_of_the_mean_size": 25.0, "mean_absolute_difference_in_changes_between_members_as_percent_of_their_mean_size": 11.7}}}, {"quantity": "the reverse barrier, in eV", "methods_and_checks": ["Plane-wave PAW DFT, with waves that fade out about a cutoff of 510 eV and end at 561, the one k-point (¼, ¼, ¼) and 0.01 eV of Gaussian smearing. A learned potential proposed each route, and r²SCAN and HSE06 each relaxed its ends and its elastic band, unless a member's note says otherwise. The other hybrids are single points on HSE06's path, and the other functionals on r²SCAN's. Each member has its own lowest route, so the partner atoms can differ, as well as what the series changes. A route has a start and an end. Each is this route's own local minimum, with the reactants or the products side by side, and their lowest form can lie well under it. A site alone was relaxed once from the clean stack's structure, with no search for lower forms. Against 10 measured activation energies of H₂'s reaction with dangling bonds and of the H's loss, with zero-point terms, HSE06 was 0.35 eV off on average (16% of their size). That missed our marks, but beat predicting no change between like cases. The others' mean misses were: HISS 0.36 eV (17%), r²SCAN 0.39 eV (18%). At the Si and Ge of a channel, its barriers counted from H₂ in the gas were on average 0.33 eV too low (21%), and its energies to free an H atom 0.48 eV too high (18%). Some of the measured barriers count from H₂ dissolved in the oxide, which could move that first error by 0.1 eV (6%) either way. Those are all in Si, SiGe, SiC or SiO₂, and no other material's, passivant's or step's energy was checked. For SiO₂ on relaxed Si₀.₂₅Ge₀.₇₅(001), the HSE06 barrier for electrons from Si₀.₂₅Ge₀.₇₅ into amorphous SiO₂, as a mean over its interfaces, is 0.81 eV (26%) under one laboratory's measurement. On SiO₂ on relaxed Si₀.₂₅Ge₀.₇₅(001): The alloy's order has two planes of pure Ge and two of half Ge in turn, which a trend with depth will follow."], "members": [{"member": "a dangling bond on Ge, backed by two Ge and one Si, at H109, 0.5 Å into the Si₀.₂₅Ge₀.₇₅ from interface 2, relaxed Si₀.₂₅Ge₀.₇₅(001) under SiO₂", "HSE06": 0.38, "HISS": 0.48, "r²SCAN": 0.33}, {"member": "a dangling bond on Ge, backed by two Ge and one Si, at H112, 0.5 Å into the Si₀.₂₅Ge₀.₇₅ from interface 2, relaxed Si₀.₂₅Ge₀.₇₅(001) under SiO₂", "HSE06": 0.26, "HISS": 0.24, "r²SCAN": 0.35}, {"member": "a dangling bond on Ge, backed by two Si and one Ge, at H106, 0.9 Å into the Si₀.₂₅Ge₀.₇₅ from interface 1, relaxed Si₀.₂₅Ge₀.₇₅(001) under SiO₂", "note": "In r²SCAN another route's start, with the reactants placed otherwise, lies 0.48 eV under this one's, so the barrier from there is that much higher.", "HSE06": 0.48, "HISS": 0.5, "r²SCAN": 0.51}, {"member": "a dangling bond on Ge, backed by two Si and one Ge, at H107, 1.4 Å into the Si₀.₂₅Ge₀.₇₅ from interface 1, relaxed Si₀.₂₅Ge₀.₇₅(001) under SiO₂", "note": "In r²SCAN another route's start, with the reactants placed otherwise, lies 0.17 eV under this one's, so the barrier from there is that much higher.", "HSE06": 0.42, "HISS": 0.45, "r²SCAN": 0.43}], "agreement": {"margin": 0.05, "all methods": {"on_each_member's_sign": {"agree": 4, "disagree": 0}, "on_each_pair's_order": {"agree": 2, "disagree": 0, "too_close_to_tell": 4}}, "HISS against HSE06": {"on_each_member's_sign": {"agree": 4, "disagree": 0}, "on_each_pair's_order": {"agree": 3, "disagree": 0, "too_close_to_tell": 3}, "mean_difference": 0.0325, "mean_absolute_difference_as_percent_of_the_mean_size": 11.0, "mean_absolute_difference_in_changes_between_members_as_percent_of_their_mean_size": 52.9}, "r²SCAN against HSE06": {"on_each_member's_sign": {"agree": 4, "disagree": 0}, "on_each_pair's_order": {"agree": 4, "disagree": 0, "too_close_to_tell": 2}, "mean_difference": 0.02, "mean_absolute_difference_as_percent_of_the_mean_size": 11.7, "mean_absolute_difference_in_changes_between_members_as_percent_of_their_mean_size": 62.9}}}, {"quantity": "the reaction energy, in eV", "methods_and_checks": ["Plane-wave PAW DFT, with waves that fade out about a cutoff of 510 eV and end at 561, the one k-point (¼, ¼, ¼) and 0.01 eV of Gaussian smearing. A learned potential proposed each route, and r²SCAN and HSE06 each relaxed its ends and its elastic band, unless a member's note says otherwise. The other hybrids are single points on HSE06's path, and the other functionals on r²SCAN's. Each member has its own lowest route, so the partner atoms can differ, as well as what the series changes. A route has a start and an end. Each is this route's own local minimum, with the reactants or the products side by side, and their lowest form can lie well under it. A site alone was relaxed once from the clean stack's structure, with no search for lower forms. Against 10 measured activation energies of H₂'s reaction with dangling bonds and of the H's loss, with zero-point terms, HSE06 was 0.35 eV off on average (16% of their size). That missed our marks, but beat predicting no change between like cases. The others' mean misses were: HISS 0.36 eV (17%), r²SCAN 0.39 eV (18%). At the Si and Ge of a channel, its barriers counted from H₂ in the gas were on average 0.33 eV too low (21%), and its energies to free an H atom 0.48 eV too high (18%). Some of the measured barriers count from H₂ dissolved in the oxide, which could move that first error by 0.1 eV (6%) either way. Those are all in Si, SiGe, SiC or SiO₂, and no other material's, passivant's or step's energy was checked. For SiO₂ on relaxed Si₀.₂₅Ge₀.₇₅(001), the HSE06 barrier for electrons from Si₀.₂₅Ge₀.₇₅ into amorphous SiO₂, as a mean over its interfaces, is 0.81 eV (26%) under one laboratory's measurement. On SiO₂ on relaxed Si₀.₂₅Ge₀.₇₅(001): The alloy's order has two planes of pure Ge and two of half Ge in turn, which a trend with depth will follow."], "members": [{"member": "a dangling bond on Ge, backed by two Ge and one Si, at H109, 0.5 Å into the Si₀.₂₅Ge₀.₇₅ from interface 2, relaxed Si₀.₂₅Ge₀.₇₅(001) under SiO₂", "HSE06": 0.27, "HISS": 0.3, "r²SCAN": 0.18}, {"member": "a dangling bond on Ge, backed by two Ge and one Si, at H112, 0.5 Å into the Si₀.₂₅Ge₀.₇₅ from interface 2, relaxed Si₀.₂₅Ge₀.₇₅(001) under SiO₂", "HSE06": 0.18, "HISS": 0.29, "r²SCAN": 0.01}, {"member": "a dangling bond on Ge, backed by two Si and one Ge, at H106, 0.9 Å into the Si₀.₂₅Ge₀.₇₅ from interface 1, relaxed Si₀.₂₅Ge₀.₇₅(001) under SiO₂", "note": "In r²SCAN another route's start, with the reactants placed otherwise, lies 0.48 eV under this one's, so the barrier from there is that much higher.", "HSE06": -0.15, "HISS": -0.09, "r²SCAN": -0.28}, {"member": "a dangling bond on Ge, backed by two Si and one Ge, at H107, 1.4 Å into the Si₀.₂₅Ge₀.₇₅ from interface 1, relaxed Si₀.₂₅Ge₀.₇₅(001) under SiO₂", "note": "In r²SCAN another route's start, with the reactants placed otherwise, lies 0.17 eV under this one's, so the barrier from there is that much higher.", "HSE06": -0.27, "HISS": -0.2, "r²SCAN": -0.36}], "agreement": {"margin": 0.05, "all methods": {"on_each_member's_sign": {"agree": 3, "disagree": 0, "too_close_to_tell": 1}, "on_each_pair's_order": {"agree": 5, "disagree": 0, "too_close_to_tell": 1}}, "HISS against HSE06": {"on_each_member's_sign": {"agree": 4, "disagree": 0}, "on_each_pair's_order": {"agree": 5, "disagree": 0, "too_close_to_tell": 1}, "mean_difference": 0.0675, "mean_absolute_difference_as_percent_of_the_mean_size": 31.0, "mean_absolute_difference_in_changes_between_members_as_percent_of_their_mean_size": 12.8}, "r²SCAN against HSE06": {"on_each_member's_sign": {"agree": 3, "disagree": 0, "too_close_to_tell": 1}, "on_each_pair's_order": {"agree": 6, "disagree": 0}, "mean_difference": -0.12, "mean_absolute_difference_as_percent_of_the_mean_size": 55.2, "mean_absolute_difference_in_changes_between_members_as_percent_of_their_mean_size": 14.4}}}]}